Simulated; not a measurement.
{"formula": "Sr3MnNb2O9", "space_group": "P-3m1", "property": "magnetocrystalline anisotropy and orbital moments", "method": {"name": "r²SCAN with spin–orbit coupling, in the projected form, by second variation", "program": "dft", "known_error": "On insulators with first-row d³ or high-spin d⁵ ions in our tests, it missed the measured anisotropy by up to 0.35 meV per magnetic atom. On eight of those in the DFT code, second variation missed by up to 0.13 meV, which was half of that crystal's measured value, and gave the wrong sign for one with a tiny anisotropy. r²SCAN has no unique form for spins that can tilt. On 60 random magnets with small cells, in the DFT code but with older PAW data and coarser k-meshes, the spin–orbit part in its multicollinear form, which we trust less, differed from the projected form's by a median of 21%, and had the other sign for 6. In the projected form, second variation came within 10% of self-consistent runs for 56 of the 58 of those that had both."}, "notes": ["These values belong to the calculated collinear order, which may well not be the real one, and another order would have others.", "Spin–orbit coupling is added to the collinear state by second variation. In r²SCAN the spin moments within atomic spheres are Mn ±4.08 μB. This calculation leaves out the U, so its moments and gap differ from the ground state's. Without spin–orbit coupling, and on a rough k-mesh, the gap is about 0.9 eV.", "The anisotropy is for 0 K, and includes the dipolar energy. We haven't tested the orbital moments against measurements.", "The remaining notes are on the crystal's structure and ground state.", "In our tests on oxides of divalent Mn or Ni, the gap in r²SCAN with a U was mostly too narrow, by up to 1.8 eV.", "r²SCAN+U can choose the wrong magnetic order, or give one to a crystal that really has none."], "caution": "Some of these results are doubtful; see the notes after them.", "values": {"anisotropy_constant_MJ_per_m3": 0.0075, "anisotropy_energy_meV_per_magnetic_atom": 0.0094, "easy_axis": "a", "hard_axis": "[0.50 1 0.10]", "direction_is_clear_of_the_known_error": false, "orbital_moments_μB": {"spins along a": {"Mn": 0.003}, "spins along [−0.10 −0.20 1]": {"Mn": 0.003}}}, "structure": {"cell": {"a": 5.717, "c": 7.043}, "sites": [["Sr", "1a", 0, 0, 0], ["Sr", "2d", "1/3", "2/3", 0.3314], ["Mn", "1b", 0, 0, 0.5], ["Nb", "2d", "1/3", "2/3", 0.8235], ["O", "3e", 0.5, 0, 0], ["O", "6i", 0.1712, 0.8288, 0.6776]], "relaxed_in": "r²SCAN+U (U = 1.7 eV on Mn)", "starting_structure": "a calculated one from the Open Quantum Materials Database"}, "ground_state": {"method": "r²SCAN+U", "program": "dft", "energy_above_hull_meV_per_atom": 7, "magnetic_order": "antiferromagnetic"}, "notes_on_the_results": {"notes": ["In the calculated order, spins are opposed in 2/3 of the Mn–Mn pairs at 5.72 Å and in none at 7.04 Å. The real crystal's pattern can be another.", "The easiest direction comes out as a. Spins along [−0.10 −0.20 1] cost 0.0094 meV per magnetic atom more, and along [0.50 1 0.10], the hardest, 0.0447. The barrier between the first two is K = 0.0075 MJ/m³. K is less than semilocal functionals usually miss by in an insulator, so which direction is easier isn't settled. The order has less symmetry than the crystal, and this is for the domain whose spins are reversed by the shortest step along [110] and kept by that along a.", "In meV per magnetic atom, the energy along [−0.10 −0.20 1] less that along a is made of +0.0067 from spin–orbit coupling in second variation and +0.0026 from the dipolar fields between the atoms (without a sample's shape). Half the change in each element's spin–orbit energy is Sr −0.0006, Mn −0.0051, Nb +0.0127, O −0.0007. That splits what two elements cause together equally between them, and would add up to the first part if second order were exact.", "Orbital moments are means over a site's atoms, projected on orthogonalised (Löwdin) atomic orbitals, in second variation, and positive where parallel to the atom's spin.", "The dipolar part is summed over the spin density of the run without spin–orbit coupling. It leaves out each atom's field on itself, taking an atom to be all the points that lie nearest to it. With touching spheres as the atoms, it would be +0.0052 meV per magnetic atom, in place of +0.0026.", "In its projected form, r²SCAN sees the spin density only along the direction that is being tested, so a tilt of the spins away from that direction has no exchange field.", "The finest k-mesh has 384 points, with a smearing of 0.05 eV. The directions are compared by their free energies at that smearing. The PAW data and the cutoff, of 594 eV, are the defaults of the DFT code.", "The remaining notes are on the crystal's structure and ground state.", "The crystal lies 7 meV per atom above another structure of this formula, one from our own calculations in space group P321."]}, "run_times": {"this_property": ["r²SCAN single point, 2 runs (30 atoms, spin-polarised): 25 s (24 k-points) and 29 s (48 k-points) on 8 vCPUs (Intel Xeon).", "NumPy and SciPy, dipolar sum over the spin density: 17 s on 8 vCPUs (Intel Xeon).", "r²SCAN single point with force-theorem magnetic anisotropy, continued from the converged state, 2 runs (30 atoms, 48 k-points, spin-polarised): 2.6 min and 8.7 min (384-point k-mesh for the non-self-consistent bands) on 8 vCPUs (Intel Xeon).", "Together these used 99 vCPU-minutes."]}}